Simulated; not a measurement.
{"formula": "CuZnP", "space_group": "R3m", "property": "optical response and colour of a metal", "method": {"name": "r²SCAN", "program": "dft", "known_error": "In our tests on 21 metals, its reflectance near 633 nm missed the measured one by 4 percentage points in the median, but by 19 to 28 in copper, TiN and AuAl₂, and in an earlier test by 38 in VN."}, "notes": ["The spectrum is that of independent particles, without local fields or spin–orbit coupling. The free electrons' damping isn't calculated, but taken as 0.1 eV. The transitions between bands are smeared by 0.1 eV, and their lifetimes, which would smooth peaks and dips, are left out.", "A reflectance is a flat surface's at normal incidence, and the colour is that of its mirror reflection in daylight. They and ε are means over polarisations. The film is free-standing and has that mean ε, and the sunlight is AM1.5G. The sphere is far smaller than the wavelength, and a value for a range is a mean over photon energy.", "r²SCAN puts the filled d bands of Cu too high, so any transitions from them begin too low, in a true metal by some tenths of an eV."], "caution": "Some of these results are doubtful; see the notes after them.", "values": {"unscreened_plasma_energy_of_free_electrons_eV": null, "polarisation_of_plasmon_and_onset": "none, as they are those of the mean ε", "lowest_plasmon_eV": null, "interband_onset_eV": null, "reflectance_percent": {"450 nm": 46, "550 nm": 40, "633 nm": 37, "650 nm": 37}, "permittivity_at_633_nm": {"ε1": 16, "ε2": 4.6}, "interband_ε2": {"0.5 eV": 0.43, "0.75 eV": 0.85, "1 eV": 1.4, "1.25 eV": 4.1, "1.5 eV": 4.7, "2 eV": 4.6, "3 eV": 20, "5 eV": 8.7}, "colour_CIELAB": {"L*": 70, "a*": -1, "b*": -6, "C*": 7}, "sunlight_absorbed_by_an_opaque_piece_percent": 62, "daylight_through_a_10_nm_film_percent": 39, "width_of_hyperbolic_range_eV": 0.0, "absorption_of_a_small_sphere_in_water_um2_per_um3": {"400 to 700 nm": 4.1, "700 to 1350 nm": 1.3}, "mean_interband_ε2_from_800_to_2500_nm": 2.3}, "structure": {"cell": {"a": 3.984, "c": 10.513}, "sites": [["Cu", "3a", 0, 0, 0], ["Zn", "3a", 0, 0, 0.4337], ["P", "3a", 0, 0, 0.6569]], "relaxed_in": "r²SCAN", "starting_structure": "a calculated one from the Alexandria database"}, "ground_state": {"method": "r²SCAN", "program": "dft", "energy_above_hull_meV_per_atom": 44, "magnetic_order": "none"}, "notes_on_the_results": {"notes": ["In this method it is a semimetal, whose few free carriers depend on how the Fermi level is smeared. Their plasma energy comes out about 1.5 eV (1.5 across c and 1.3 along c), which is too rough to count as a value, and the plasmon gets none either.", "Up to 8 eV, the mean ε₂ of the transitions between bands has a local peak of 24 at 3.3 eV. It is already over 1 at 0.3 eV, the lowest energy that is looked at, so no onset is given. But it falls under 1 higher up. Counting only energies below 5 eV, it stays there longest from 0.35 eV, and that stretch ends at 0.83 eV.", "At 633 nm, depending on the polarisation, it reflects 39% across c and 34% along c, a contrast of 5 points.", "The absorption of a small sphere of it in water has no strong, clear peak between 0.5 and 5 eV, but rises to 51 μm² per μm³ by 5 eV. The sphere's plasmon needs ε₁ near −3.5 and a small ε₂.", "From 4.31 eV to 5.71 eV, ε₁ is negative for one polarisation and positive for another. But to count as hyperbolic it has to be larger in size than ε₂ in both, and no such range is 0.05 eV wide. Within that stretch it comes nearest at 4.52 eV, where ε is −5.2 + 12i across c and 2.7 + 6.2i along c.", "The remaining notes are on the crystal's structure and ground state.", "The crystal's relaxation began in space group Cm with 3 atoms in the primitive cell, and ended within 0.03 Å of the higher symmetry of space group R3m."]}, "run_times": {"this_property": ["r²SCAN single point with independent-particle optics (3 atoms, 1,152 k-points, 35 bands, k·p interpolation between the k-points): 72 s on 4 vCPUs (AMD EPYC)."]}}